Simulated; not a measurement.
{"material": "amorphous Al₇₀Mg₂₄Y₆ oxide", "nominal_atomic_percent": {"Al": 29.41, "Mg": 10.08, "O": 57.98, "Y": 2.52}, "how_its_cells_were_made": "The learned potential PET-MAD-S 1.6 cooled 6 melts of about 100 atoms (starting temperature 3100 to 3400 K) at 68 to 74 K/ps, with its pressure corrected to DFT's, to 45% of their starting temperature, and then to 300 K in a few ps. VASP, in r²SCAN+rVV10 without spin, then relaxed each glass's atoms and volume at 0 K. Springs kept the hot anions from pairing. So fast a quench leaves more disorder than a real glass has, and the composition may really crystallise or unmix.", "cell": "Number 1 of 6. One cell's values scatter about the glass's.", "atoms_in_the_cell": {"Al": 29, "Mg": 10, "O": 58, "Y": 3}, "structure": {"method": "A learned potential's quench, last relaxed in r²SCAN+rVV10 by our DFT code.", "cubic_cell_side_angstrom": 10.314, "positions_angstrom": {"Al": [[9.46, 2.32, 7.73], [6.37, 2.62, 1.53], [3.33, 7.39, 1.08], [10.11, 5.07, 7.26], [7.63, 6.97, 6.32], [2.32, 5.07, 4.9], [3.22, 10.18, 5.51], [1.2, 2.88, 6.0], [2.96, 7.33, 6.87], [6.02, 5.55, 0.7], [6.42, 1.23, 7.01], [6.03, 8.75, 1.1], [1.48, 8.58, 3.19], [4.21, 7.52, 4.07], [7.73, 8.01, 9.53], [3.98, 1.64, 1.29], [0.11, 4.88, 0.14], [6.38, 4.93, 3.64], [3.75, 2.78, 4.17], [7.67, 0.78, 9.69], [7.29, 7.66, 3.5], [5.38, 3.27, 9.24], [9.4, 2.28, 1.31], [0.47, 10.31, 0.24], [7.1, 4.04, 6.41], [1.07, 10.27, 7.62], [9.81, 7.71, 1.3], [0.44, 0.6, 4.92], [1.28, 2.76, 2.76]], "Mg": [[5.6, 0.21, 4.01], [8.39, 2.17, 4.21], [3.12, 5.46, 9.46], [8.41, 9.95, 5.66], [8.32, 10.15, 2.38], [3.45, 4.39, 1.9], [0.23, 7.7, 5.85], [5.76, 6.26, 8.06], [0.74, 7.45, 8.99], [3.93, 2.35, 6.96]], "O": [[0.75, 3.45, 7.68], [0.68, 4.66, 5.54], [9.03, 0.52, 0.5], [0.17, 1.13, 8.7], [6.68, 4.41, 1.87], [5.35, 1.27, 2.27], [7.57, 8.28, 5.17], [7.2, 7.62, 7.95], [6.85, 9.55, 10.02], [2.98, 3.59, 5.65], [0.83, 1.56, 1.27], [9.23, 6.37, 6.36], [3.29, 6.54, 5.28], [0.58, 7.33, 4.0], [5.63, 6.74, 3.43], [4.44, 9.07, 4.8], [3.22, 0.94, 10.22], [9.4, 8.17, 9.95], [10.17, 5.68, 8.94], [1.36, 6.83, 7.2], [7.24, 3.67, 4.71], [6.03, 4.91, 9.39], [7.86, 1.89, 2.23], [4.72, 4.14, 3.63], [6.75, 7.17, 0.49], [2.11, 1.19, 6.74], [4.95, 0.58, 7.69], [7.96, 1.06, 7.96], [1.85, 4.34, 0.37], [2.77, 9.11, 6.92], [9.9, 3.28, 2.77], [9.61, 3.32, 10.24], [8.6, 8.2, 2.39], [9.86, 1.88, 6.0], [6.65, 2.15, 10.06], [10.3, 9.61, 6.36], [4.28, 5.9, 0.94], [1.43, 9.45, 9.18], [3.0, 7.76, 2.77], [9.32, 0.32, 3.97], [1.35, 2.06, 4.38], [1.94, 4.58, 3.24], [4.19, 1.33, 5.04], [1.82, 9.84, 4.37], [6.96, 0.88, 5.39], [0.73, 9.03, 1.61], [2.12, 7.03, 10.25], [6.44, 5.67, 6.36], [4.01, 6.98, 8.2], [4.38, 8.71, 0.62], [4.68, 3.18, 0.69], [7.86, 5.99, 3.79], [5.96, 2.95, 7.3], [10.03, 5.99, 1.44], [6.46, 9.22, 2.72], [3.68, 3.5, 8.59], [3.01, 2.4, 2.54], [8.61, 3.87, 7.3]], "Y": [[1.78, 2.57, 9.48], [3.8, 9.54, 8.96], [9.88, 5.39, 3.59]]}}, "density": {"method": "The volume that VASP's r²SCAN+rVV10 gave after the learned potential's quench.", "known_error": "It was 4% from the measured density (root mean square) in 45 oxide glasses and dense films.", "g_per_cm3": 3.36}, "thermal_conductivity": {"method": "Calculated by the harmonic theory of Allen and Feldman, in r²SCAN+rVV10 without spin, by our plane-wave PAW DFT code. That relaxed the cell's atoms again at its volume, to 0.003 eV/Å, and found its force constants by perturbation theory, at 500 eV and Γ. They were interpolated to 4×4×4 wavevectors, with the long-ranged forces of the Born charges. A mode's diffusivity sums its couplings to the others by the heat flux, and we gave that sum's delta function a Gaussian's standard deviation of 1.4 meV, which is four spacings of the lower half of the modes. The modes have Bose–Einstein statistics, and the structure is frozen at every temperature. Anharmonicity, the long free paths of sound waves, any electrons' heat and a film's interfaces are left out.", "known_error": "It usually reads low, and it failed its check on films. For about 55 bulk oxide glasses at room temperature, it gave a median 0.8 of the measured value, and 0.65 to 1.1 for eight in ten. About a quarter of those were measured as diffusivities, which we multiplied by our own heat capacities. For 19 oxide and nitride films the median was 0.8 too, but that range was 0.5 to 1.6, and it predicted the changes between one laboratory's films no better than assuming none. In–Zn and In–Ga–Zn oxides read 0.45 to 0.75, and no oxide of Hf or Zr could be checked. Other temperatures are nearly unchecked, and the cold values can be much lower still, as Si₃N₄'s was at 100 K.", "at_300_k_w_per_m_k": 1.42, "along_x_y_and_z_at_300_k_w_per_m_k": [1.37, 1.45, 1.43], "by_temperature_w_per_m_k": {"100 K": 0.556, "150 K": 0.876, "200 K": 1.12, "250 K": 1.29, "300 K": 1.42, "400 K": 1.58, "500 K": 1.67, "600 K": 1.73}}, "dielectric_response": {"method": "Perturbation theory in r²SCAN+rVV10 by our DFT code, on a shifted 2×2×2 mesh, with the ions' part from the harmonic modes at Γ. One soft mode can dominate that part in a cell.", "known_error": "These weren't themselves checked against measurements. In 356 oxide cells both constants were a median 2% above those of a method in VASP, whose static constant erred by about 25% against measured oxides. That one was 1.6 to 1.8 times too high for five of nine films with much La or Zr, and only 0.4 to 0.6 of the four highest measured constants, those of Nb₂O₅, SrTa₂O₆, LaLuO₃ and a bismuth borate.", "electronic_dielectric_constant": 2.93, "static_dielectric_constant": 9.78, "mean_born_charges_e": {"Al": 2.72, "Mg": 2.01, "O": -1.89, "Y": 3.55}}, "run_times": ["r²SCAN+rVV10 relaxation, perturbation theory with a field and Allen–Feldman sums in our DFT code (100 atoms): 411 s on 16 vCPUs (AMD EPYC)."]}